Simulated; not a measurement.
{"formula": "NaCrO2", "space_group": "R-3m", "property": "band gap", "method": {"name": "HSE06, without phonons or spin–orbit coupling", "program": "dft", "known_error": "In our tests on 44 magnetic insulators of 3d metals, HSE06 missed the measured gap, mostly an edge of absorption, by 0.7 eV on average, and was usually too wide."}, "notes": ["Whether the gap is direct is judged in the zone of the magnetic cell, which is 4 times as large as the crystal's primitive cell and folds its bands.", "Excitations within a partly filled d shell can absorb light far below this gap.", "The remaining notes are on the crystal's structure and ground state.", "r²SCAN+U can choose the wrong magnetic order, or give one to a crystal that really has none."], "caution": "The crystal's structure or ground state is in some doubt; see the notes after the results.", "values": {"band_gap_eV": 4.85, "gap_type": "indirect", "least_direct_gap_eV": 4.88, "sizes_of_the_largest_moments_within_atomic_spheres_μB": {"Cr": 2.48}}, "structure": {"cell": {"a": 2.977, "c": 15.889}, "sites": [["Na", "3a", 0, 0, 0], ["Cr", "3b", 0, 0, 0.5], ["O", "6c", 0, 0, 0.233]], "relaxed_in": "r²SCAN+U (U = 1 eV on Cr)", "starting_structure": "a calculated one from the Materials Project"}, "ground_state": {"method": "r²SCAN+U", "program": "dft", "energy_above_hull_meV_per_atom": 0, "band_gap_eV": 3.35, "magnetic_order": "antiferromagnetic"}, "notes_on_the_results": {"notes": ["The remaining notes are on the crystal's structure and ground state.", "A non-collinear magnetic order, of which none was calculated, is likely to be lower.", "In its magnetic order, a distortion strains the crystal by up to 0.3% and shifts atoms by up to 0.01 Å, which is averaged out in the structure that is given."]}, "run_times": {"this_property": ["HSE06 single point with band energies (16 atoms, 36 k-points, bands at 9 k-points, spin-polarised): 27 s on 16 vCPUs (Intel Xeon 6975P-C)."]}}